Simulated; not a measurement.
{"formula": "CuMg14VO16", "space_group": "Pmmm", "property": "electric field gradients and quadrupole couplings", "method": {"name": "r²SCAN+U (U = 1 eV on V)", "program": "dft", "known_error": "In our tests on 74 crystals, none a known magnet or with a U, 83 quadrupole couplings lay typically 10% from the measured ones, but small ones can be far off, and in four salts with nearly degenerate d orbitals Fe's Mössbauer splittings were mostly 1.6 to 3 times too large."}, "notes": ["The gradients are for atoms at rest. Vzz is the tensor's principal value of largest size. A coupling is the size of eQVzz/h, for the isotope's tabulated quadrupole moment Q (Stone, IAEA, INDC(NDS)-0833, 2021). A site's number counts its element's sites in the structure's order.", "The gradients are those of the magnetic state, whose order, uneven filling of the orbitals or slight distortion can give a site a gradient or an asymmetry that the structure's symmetry forbids. Where it makes a site's atoms differ, the largest is given. An NQR line leaves out the hyperfine field of that order, which would split it.", "The remaining notes are on the crystal's structure and ground state.", "r²SCAN binds monovalent Cu in oxides too weakly against divalent Cu and the metal, by about 0.1 eV for each Cu atom in our test against measurement. So it makes Cu₂O unstable against CuO and Cu, though the real one is stable.", "r²SCAN+U can choose the wrong magnetic order, or give one to a crystal that really has none."], "caution": "Some of these results are doubtful; see the notes after them.", "structure": {"cell": {"a": 4.184, "b": 8.438, "c": 8.496}, "sites": [["Cu", "1a", 0, 0, 0], ["Mg", "1e", 0, 0.5, 0], ["Mg", "1g", 0, 0.5, 0.5], ["Mg", "2o", 0.5, 0.2487, 0], ["Mg", "2p", 0.5, 0.2524, 0.5], ["Mg", "2s", 0.5, 0, 0.244], ["Mg", "2t", 0.5, 0.5, 0.2487], ["Mg", "4u", 0, 0.2496, 0.2469], ["V", "1c", 0, 0, 0.5], ["O", "1b", 0.5, 0, 0], ["O", "1d", 0.5, 0, 0.5], ["O", "1f", 0.5, 0.5, 0], ["O", "1h", 0.5, 0.5, 0.5], ["O", "2m", 0, 0.2573, 0], ["O", "2n", 0, 0.2517, 0.5], ["O", "2q", 0, 0, 0.2626], ["O", "2r", 0, 0.5, 0.2515], ["O", "4v", 0.5, 0.2487, 0.2503]], "relaxed_in": "r²SCAN+U (U = 1 eV on V)", "starting_structure": "a calculated one from the Materials Project"}, "values": {"sites": {"Cu": {"Vzz_1e21_V_per_m2": 8.35, "asymmetry": 0.56, "Vzz_axis": "along a (towards a neighbouring O)", "isotope": "63Cu", "quadrupole_coupling_size_MHz": 44.4, "highest_NQR_line_MHz": 23.3}, "Mg1": {"Vzz_1e21_V_per_m2": 0.85, "asymmetry": 0.9, "isotope": "25Mg", "quadrupole_coupling_size_MHz": 4.09, "highest_NQR_line_MHz": 1.1}, "Mg2": {"Vzz_1e21_V_per_m2": -0.22, "asymmetry": 0.86, "isotope": "25Mg", "quadrupole_coupling_size_MHz": 1.04, "highest_NQR_line_MHz": 0.282}, "Mg3": {"Vzz_1e21_V_per_m2": 0.38, "asymmetry": 0.98, "isotope": "25Mg", "quadrupole_coupling_size_MHz": 1.83, "highest_NQR_line_MHz": 0.486}, "Mg4": {"Vzz_1e21_V_per_m2": -0.26, "asymmetry": 0.16, "isotope": "25Mg", "quadrupole_coupling_size_MHz": 1.27, "highest_NQR_line_MHz": 0.379}, "Mg5": {"Vzz_1e21_V_per_m2": 0.37, "asymmetry": 0.57, "isotope": "25Mg", "quadrupole_coupling_size_MHz": 1.79, "highest_NQR_line_MHz": 0.508}, "Mg6": {"Vzz_1e21_V_per_m2": -0.41, "asymmetry": 0.02, "isotope": "25Mg", "quadrupole_coupling_size_MHz": 1.97, "highest_NQR_line_MHz": 0.592}, "Mg7": {"Vzz_1e21_V_per_m2": -0.33, "asymmetry": 0.82, "isotope": "25Mg", "quadrupole_coupling_size_MHz": 1.59, "highest_NQR_line_MHz": 0.432}, "V": {"Vzz_1e21_V_per_m2": 5.62, "asymmetry": 0.46, "isotope": "51V", "quadrupole_coupling_size_MHz": 7.07, "highest_NQR_line_MHz": 1.48}, "O1": {"Vzz_1e21_V_per_m2": 5.18, "asymmetry": 0.06, "isotope": "17O", "quadrupole_coupling_size_MHz": 3.21, "highest_NQR_line_MHz": 0.961}, "O2": {"Vzz_1e21_V_per_m2": 2.44, "asymmetry": 0.92, "isotope": "17O", "quadrupole_coupling_size_MHz": 1.51, "highest_NQR_line_MHz": 0.405}, "O3": {"Vzz_1e21_V_per_m2": 0.5, "asymmetry": 0.82, "isotope": "17O", "quadrupole_coupling_size_MHz": 0.307, "highest_NQR_line_MHz": 0.084}, "O4": {"Vzz_1e21_V_per_m2": -0.23, "asymmetry": 0.57, "isotope": "17O", "quadrupole_coupling_size_MHz": 0.143, "highest_NQR_line_MHz": 0.041}, "O5": {"Vzz_1e21_V_per_m2": 1.41, "asymmetry": 0.3, "isotope": "17O", "quadrupole_coupling_size_MHz": 0.871, "highest_NQR_line_MHz": 0.257}, "O6": {"Vzz_1e21_V_per_m2": 1.53, "asymmetry": 0.08, "isotope": "17O", "quadrupole_coupling_size_MHz": 0.95, "highest_NQR_line_MHz": 0.285}, "O7": {"Vzz_1e21_V_per_m2": 1.87, "asymmetry": 0.6, "isotope": "17O", "quadrupole_coupling_size_MHz": 1.16, "highest_NQR_line_MHz": 0.328}, "O8": {"Vzz_1e21_V_per_m2": -0.05, "asymmetry": 0.34, "isotope": "17O", "quadrupole_coupling_size_MHz": 0.032, "highest_NQR_line_MHz": 0.009}, "O9": {"Vzz_1e21_V_per_m2": 0.23, "asymmetry": 0.92, "isotope": "17O", "quadrupole_coupling_size_MHz": 0.141, "highest_NQR_line_MHz": 0.038}}}, "ground_state": {"method": "r²SCAN+U", "program": "dft", "energy_above_hull_meV_per_atom": 58, "magnetic_order": "ferromagnetic", "kind_of_order_is_decided_in_this_method": false}, "notes_on_the_results": {"notes": ["By Löwdin's projections, Cu's d orbitals hold 9.65 electrons, and dxy + dx²−y² − (dxz + dyz)/2 − dz² is +0.27, with z along the axis of Vzz. These counts move charge from anions to cations, so they compare only between sites with like neighbours, and to about 0.03 electron. A positive imbalance makes Vzz more positive, but uneven p orbitals, which aren't counted, often outweigh it.", "At Mg1, Mg2, Mg3, Mg4, Mg5, Mg6, Mg7, V, O1, O2, O3, O4, O5, O6, O7, O8 and O9, a coarser mesh of k-points may change the gradient by up to a quarter, or by 0.04 × 10²¹ V/m² where it is small.", "Where the asymmetry is near 1, Vzz's sign and axis say little.", "The remaining notes are on the crystal's structure and ground state.", "The magnetic order is undecided, since the lowest states are too close to rank with confidence.", "The electrons with a U may settle in several states, and this is the lowest that a search found in this cell.", "The ground state's Fermi level lies about 0.5 eV below a gap of about 1.6 eV, with 1 hole between them for every 32 atoms. A functional without exact exchange, or a high symmetry, can spread out a carrier that the real crystal traps.", "The crystal comes out as a metal with its U, which suits insulators: a U favours moments, and an order of charges or orbitals that would open a gap can be missed."]}, "run_times": {"this_property": ["r²SCAN+U single point with electric field gradients, 2 runs (32 atoms, spin-polarised): 39 s (192 k-points) and 69 s (350 k-points) on 16 vCPUs (AMD EPYC).", "r²SCAN+U single point (32 atoms, 720 k-points, spin-polarised): 2.8 min on 16 vCPUs (AMD EPYC).", "Together these used 74 vCPU-minutes."]}}